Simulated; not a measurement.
{"formula": "NbCoGa", "space_group": "P-62m", "property": "magnetic ground state among collinear orders", "method": {"name": "r²SCAN", "program": "dft", "known_error": "On metals of V to Ni other than oxides and halides in our tests, it told rightly whether a magnet has a net moment or is an antiferromagnet in 82 of 96, made strong magnets' net moments 14% too large on average, and gave moments to 13 of 22 that have no magnetic order. Its competing phases and elements may have used any of our builds. Put on one zero, their energies agreed within 0.13 meV per atom in nine of ten, but about one magnetic run in fifty ended in another state."}, "notes": ["The moments are spins alone, and a site's is that within a sphere whose radius is about 0.4 of its atom's shortest bond.", "A label such as Co1 counts that element's sites, in the structure's order.", "The polarisation is averaged over about 0.1 eV.", "Moments that are too large can reverse the polarisation's sign, as they do in iron.", "r²SCAN puts the magnetic metals Cr, Fe and Co too low in energy beside many of their compounds, so one that has been made can seem unstable, most of all where that element is among its competing phases.", "In our tests r²SCAN made most magnetic metals' net moments too large, a few by over half. A weak moment can be several times too large, and even a large one may not be real."], "caution": "Some of these results are doubtful; see the notes after them.", "values": {"magnetic_order": "ferromagnetic", "kind_of_order_is_decided_in_this_method": true, "net_moment_μB_per_formula_unit": 1.0, "magnetisation_T": 0.28, "site_moments_μB": {"Nb": 0.05, "Co1": 0.83, "Co2": 1.09}, "spin_polarisation_at_fermi_level_percent": 7, "list_of_orders": [{"order": "parallel spins", "energy_meV_per_magnetic_atom": 0}, {"order": "spins opposed in none of the Co1–Co1 pairs at 3.06 Å, 1/3 of the Co2–Co2 pairs at 4.00 Å and 1/3 of the Co1–Co2 pairs at 4.28 Å", "energy_meV_per_magnetic_atom": 30}, {"order": "spins opposed in none of the Co1–Co1 pairs at 3.06 Å, none of the Co2–Co2 pairs at 4.00 Å and all of the Co1–Co2 pairs at 4.28 Å", "energy_meV_per_magnetic_atom": 33}, {"order": "spins opposed in all of the Co1–Co1 pairs at 3.06 Å, all of the Co2–Co2 pairs at 4.00 Å and half of the Co1–Co2 pairs at 4.28 Å", "energy_meV_per_magnetic_atom": 90}]}, "structure": {"cell": {"a": 6.924, "c": 3.061}, "sites": [["Nb", "3f", 0.3866, 0, 0], ["Co", "1a", 0, 0, 0], ["Co", "2d", "1/3", "2/3", 0.5], ["Ga", "3g", 0.7245, 0, 0.5]], "relaxed_in": "r²SCAN", "starting_structure": "a calculated one from the Alexandria database"}, "ground_state": {"method": "r²SCAN", "program": "dft", "energy_above_hull_meV_per_atom": 56}, "notes_on_the_results": {"notes": ["By their coarse meshes of k-points, the list's energies can be several meV off.", "This is the lowest state found from 11 collinear starts. The list's distances and energies, per Co, are from rougher runs with fewer k-points, on the structure relaxed from parallel spins. With the two compared states relaxed and with the full k-points, the best other state of short period (spins opposed in none of the Co1–Co1 pairs at 3.06 Å, none of Co2–Co2 at 4.00 Å and all of Co1–Co2 at 4.28 Å) lies 33 meV per Co higher. An order that turns over less often, as with two layers up and two down, or unevenly, as with one spin in four, lies closer to parallel spins, at +30 meV per Co in the rougher runs, but isn't counted as the best other state. The list leaves out further states, from +48 up."]}}